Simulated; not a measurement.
{"formula": "Ca2Ge7O16", "space_group": "P-4b2", "property": "point defect", "of": {"defect": "Al on Ge's site", "site": ["Ge", "4g", 0.3664, 0.8664, 0]}, "method": {"name": "HSE06 supercell at one k-point, with the atoms relaxed from where r²SCAN left them after a search in PBEsol, and corrected for its size, with r²SCAN's changes of energy in a larger supercell of 200 atoms", "program": "VASP 6.6.1, with our DFT code for the band gap and the permittivities, and pydefect 0.10.1 for the correction", "known_error": "Only two deep acceptors' levels were checked, which were 0.06 and 0.13 eV deeper than measured; it binds localised holes less deeply than our study in r²SCAN, by up to 2 eV in the widest gaps; those tests had no larger supercell and no relaxation in the hybrid."}, "notes": ["Each charge's spin was chosen at a k-point that splits degenerate levels, and in PBEsol unless another came close there, so a higher one may be the true one. Only the nearest neighbours are listed, so longer bonds may be left out. An element's sites are numbered in the order in which the structure lists them.", "The remaining notes are on the crystal's structure and ground state.", "The gap in r²SCAN is typically 20 to 30% too narrow, by our tests."], "caution": "Some of these results are doubtful; see the notes after them.", "values": {"host_band_gap_eV": 5.1, "stable_charges": null, "transition_levels": [{"charges": "+1/0", "above_valence_band_eV": null, "below_conduction_band_eV": null}, {"charges": "0/-1", "above_valence_band_eV": 1.07, "below_conduction_band_eV": 4.03}], "capture_of_a_carrier": {"charge_before": 0, "captures": "electron", "zero_phonon_line_eV": 4.03, "relaxation_energy_eV": 1.48, "mean_phonon_energy_meV": 63, "huang_rhys_factor": 23.3, "classical_barrier_to_nonradiative_capture_eV": 1.11, "emission_peak_if_radiative_eV": 2.56, "emission_width_at_300_K_eV": 0.78}}, "structure": {"cell": {"a": 11.372, "c": 4.651}, "sites": [["Ca", "4g", 0.1648, 0.6648, 0], ["Ge", "2d", 0, 0.5, 0.5], ["Ge", "4g", 0.3664, 0.8664, 0], ["Ge", "8i", 0.0666, 0.1875, 0.4904], ["O", "8i", 0.001, 0.3833, 0.2519], ["O", "8i", 0.0279, 0.2806, 0.7759], ["O", "8i", 0.0678, 0.8598, 0.3387], ["O", "8i", 0.1698, 0.2343, 0.2311]], "relaxed_in": "r²SCAN", "starting_structure": "a measured one from the Crystallography Open Database"}, "ground_state": {"method": "r²SCAN", "program": "our DFT code", "energy_above_hull_meV_per_atom": 2, "magnetic_order": "none"}, "notes_on_the_results": {"notes": ["Charges from +1 to −1 were calculated, in a supercell of 100 atoms whose images lie 9.3 Å apart. There, at one mean-value k-point, away from Γ, VASP relaxed 50 defect structures with PBEsol, and then, with r²SCAN, the best at each charge that the defect held. A relaxation stops, often at its first step in the second functional, once it is predicted to gain under 4 meV more in the first or 8 meV in the second, and that gain is counted. One that runs out of steps may have up to 50 meV left. The size correction (after Kumagai and Oba) uses a static permittivity of 9.4 to 9.6 by axis. Each of three sites of Ge had its own search through the charges. The numbers here are for the site Ge2, on which the defect costs least in r²SCAN, to within 0.05 eV, at a charge of 0.", "VASP then relaxed the perfect cell and four of the defect's structures in HSE06, on the same lattice. The perfect cell's atoms moved by up to 0.02 Å, which gained 0.05 eV, and the defect's structures were given the same moves beforehand. The valence-band top is the perfect cell's highest level, moved by r²SCAN's step from its k-point to the true top. The gap of 5.10 eV is HSE06's by our DFT code on r²SCAN's structure, plus the 0.05 eV by which relaxing widened it at the cell's k-point.", "The study in r²SCAN has these doubts. At a charge of +1 the second hole comes out 1.26 eV less deep than the first, but from plain r²SCAN, which tends to spread such carriers. So that charge may well lie lower, and its energy and levels aren't settled. By this method a hole also traps itself in the perfect crystal, by 0.89 eV, so no more than the rest of its depth binds it to the defect. The hybrid started only from its structures, so a level beside a charge of +1 isn't settled here either.", "With r²SCAN, VASP also relaxed the states that are stable or nearly so in a larger supercell, of 200 atoms whose images lie 14.7 Å apart, and corrected them likewise. That changed their energies by −0.05 eV at +1, +0.02 eV at 0 and −0.01 eV at −1. HSE06 wasn't run in that cell, and its energies at those charges are given the same changes.", "As the Fermi level rises through the gap, the defect's charge seems to go from +1 to 0, then −1. (+1/0) isn't settled, and came out 0.62 eV above the valence-band top and 4.48 eV below the conduction-band bottom. (0/−1) lies 1.07 eV above the valence-band top and 4.03 eV below the conduction-band bottom.", "Counting from the valence-band top, the study from r²SCAN's energies, in HSE06's gap of 5.05 eV on r²SCAN's structure, has (+1/0) unsettled at 0.43 eV; (0/−1) at 1.68 eV. That study's energy at a charge of 0 isn't plain r²SCAN's, whose self-interaction tends to spread a carrier. The trapped hole's energy is taken from its orbital, as calculated in the same structure without that carrier. Not all of that study's levels are settled.", "At a charge of −1, it has 6 O at 1.87 to 1.93 Å, where Ge had 6 O at 1.86 to 1.92 Å. At a charge of 0, with one unpaired electron and 67% of the atoms' spin on one O, it has 6 O at 1.82 to 1.97 Å, where Ge had 6 O at 1.86 to 1.92 Å. At a charge of +1, with two unpaired electrons and 66% of the atoms' spin on two O, it has 6 O at 1.86 to 1.90 Å, where Ge had 6 O at 1.86 to 1.92 Å.", "The defect's own relaxation in HSE06 gained 0.15 eV at +1, 0.36 eV at 0 and 0.02 eV at −1. With self-interaction taken out, the study in r²SCAN traps a hole 1.68 eV from the valence-band top, at a charge of 0. Methods can differ by half an eV or more on such a carrier, even on one structure.", "At a charge of 0 the defect can capture an electron from the conduction-band bottom, which frees 4.03 eV. The atoms then move, by 2.7 amu^½ Å in mass-weighted distance, and give 1.48 eV to phonons, so the emission peaks at 2.56 eV. Of that relaxation, 0.35 eV is the correction for the cell's size, mostly for the ions' polarisation beyond it. The motion and its forces are only those within the cell. By the forces that set off that motion, the phonons' mean energy is 63 meV, and so the Huang–Rhys factor is 23. That makes the band 0.72 eV wide at half its height in the cold, and 0.78 eV at 300 K. The two states' parabolas cross 1.1 eV up, which is the classical barrier to capture without light. Any error in HSE06's gap passes into these energies. Stiff modes rule the phonons' mean energy, so the Huang–Rhys factor is a lower bound. In our one test, HSE06 put the emission of C in GaN 0.6 eV too low.", "The levels on the other sites are only for information, and are from r²SCAN's energies in the first supercell, counted from HSE06's valence-band top. On Ge1 it costs 0.24 eV more in mid-gap, and has (+1/0) at 1.25 eV; (0/−1) at 1.45 eV. On Ge3 it costs 0.22 eV more in mid-gap, and has (+1/0) at 1.24 eV; (0/−1) at 1.35 eV.", "HSE06 often makes so wide a gap too narrow, by a few tenths of an eV or, in the widest, by over 2 eV, so levels may lie further from one edge or both than is given, and one just inside the true gap may be missed."]}, "run_times": {"this_property": ["Our DFT code, r²SCAN single point (50 atoms, 16 k-points): 20 s on 4 vCPUs (AMD EPYC).", "Our DFT code, HSE06 single point with band energies (50 atoms, 8 k-points, bands at 3 k-points): 2.9 min on 16 vCPUs (AMD EPYC).", "Our DFT code, r²SCAN single point with band energies (50 atoms, 32 k-points, bands at 4 k-points): 15 s on 16 vCPUs (AMD EPYC).", "Our DFT code, r²SCAN DFPT Γ-point phonons, permittivity and Born charges with their ground state (50 atoms, 16 k-points, further k-points of its own for the field's response): 3.5 min on 16 vCPUs (AMD EPYC).", "pydefect, finite-size charge corrections, 65 runs: 2 to 4 s each on 4 vCPUs, summing to 2.7 min.", "Its runs, timed or not, include those on the perfect crystal, and the semilocal search for the defect's structures."]}}